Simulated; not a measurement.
{"property": "core-level binding energies and their shifts (XPS)", "surface": "Si(100)-(2×1), with one OH and one H on each dimer, and every OH on the same side of the row", "species": "acetone (acetone), adsorbed whole. No atom of it is within bonding distance of the surface. It accepts 2 hydrogen bonds.", "structure_from": "r²SCAN+rVV10 in our DFT code relaxed it, after a search with a learned potential. It's the lowest structure found in which the adsorbate stays whole, but the search also met a lower product of a reaction. In that functional it lies at -0.72 eV from the clean slab and the free adsorbate.", "series": ["Core levels after adsorption of aldehydes and ketones on Si(100)-(2×1), with one OH and one H on each dimer, and every OH on the same side of the row, changing the groups on the carbonyl", "Core levels after adsorption of acetone on Si(100), changing how the surface is ended"], "slab": "The slab was cut from the bulk crystal, with 7 atomic layers and an H-capped back. The lowest 2 layers and their H are held. The best arrangements from annealing with the learned potential PET-MAD-S were at most 0.01 eV lower in DFT. Here its cell has 56 Si, 30 H, 5 O and 3 C in all, on 1.18 nm², which makes 0.85 of the added species per nm². The clean face is metastable, as a rearranged form of a slab of 84 atoms lies about 0.8 eV lower in r²SCAN+rVV10.", "definition": "A binding energy is the energy that takes one electron out of that atom's core shell, with the other electrons relaxed and the nuclei held, as in the main line of an X-ray photoelectron spectrum (XPS). It counts from the clean face's vacuum level, with the substrate's own lines held where they are on the clean face, as spectra are aligned in practice. A measured spectrum counts from the sample's Fermi level, and so lies several eV lower, so it's the distances between the lines here, the substrate's included, that compare with one. A shift is this line less the other, so that a positive one is a higher binding energy. Its initial-state part is the change in the depth of the shell's Kohn–Sham level without a hole, and its final-state part is the rest, which is negative where the hole is better screened. Satellites, multiplets and vibrations are left out.", "method": "Plane-wave PAW DFT in VASP 6.6.1, in r²SCAN, HSE06 and PBEsol, all on that one structure, with a cutoff of 450 eV, real-space projectors, Gaussian smearing of 0.05 eV, a shifted 2×2 mesh, and the Coulomb kernel cut off across the vacuum. The PAW files are Si_GW, H, O and C. Each energy is the difference of two self-consistent total energies, with and without the hole (ΔSCF). The hole is spherical and has no spin, and the rest of the core is frozen. The runs have no spin. The electron leaves the slab. Our own classical correction turns the thin slab, with a hole in every cell, into a thick solid with one hole. It treats the hole as a charge in a layered dielectric (after Komsa and Pasquarello, Phys. Rev. Lett. 110, 095505, 2013), whose permittivity is the slab's own answer to a field in r²SCAN. With a hole the bands' fillings are held, with few or no empty bands, so VASP's warnings of too few bands and of their order are expected. The energy is minimised until a step gains under 3 meV, or for at most 16 steps (twice, if those still gain over 30), in PBEsol from the ground state's orbitals, and then in each other functional from the last one's. That aims at the state which grows out of the ground state, though where the hole pulls an empty level down, electrons can drift into it. HSE06 took one point of that mesh, plus r²SCAN's change from there to the whole mesh. Charges are Bader's, from critic2, and count the hole's own. They're only a rough guide to a shift, since a hole makes its atom's basin swell, and the border between two atoms of one element moves easily. So a species' gain of Bader electrons overstates what the hole draws from the slab, most of all where its atom is bonded to the surface. A bond here is a distance within about 0.4 Å of the sum of two covalent radii.", "scale": "The calculation gives only differences, so each functional is made to match one measured line of each element, which no shift depends on: O 1s at 539.9 eV in H2O gas (as given by Ozaki et al., 2016); C 1s at 290.84 eV in CH4 gas (as given by Wang and Chong, 2025); Si 2p3/2 at 107.1 eV in SiH4 gas (our estimate from the 107.3 eV that Ozaki et al., 2016 give for Si 2p, which we take for the doublet's centre).", "known_errors": "Our lab check was on bare and ended faces of Si, Ge, diamond and SiC, small organic molecules on Si and Ge, and bare III–V faces. r²SCAN missed 31 measured shifts between two lines of one element in one sample by 0.12 eV on average, or 25% of their mean size (HSE06 by 0.12 eV and PBEsol by 0.14 eV), and by 0.6 at most, and had the right sign in 24 of the 25 of 0.2 eV or more. It missed 6 distances between lines of unlike elements by 0.17 eV on average, or 0.06% (HSE06 by 0.16 eV and PBEsol by 0.24 eV), and by 0.3 at most. In a change of those from one species or surface to another it missed by 0.23 eV, or 25% of the changes' mean size. That met our own marks. On the molecules by which we chose the PAW files, r²SCAN's shifts differed on average from those of all-electron PySCF, whose whole core relaxes, by 0.03 eV for O (2%; 8 molecules; 0.05 eV in the final-state part alone), 0.05 eV for C (1%; 10 molecules; 0.03 eV in the final-state part alone) and 0.18 eV for Si (7%; 6 molecules; 0.11 eV in the final-state part alone). In tests on a few insulators and semiconductors, a line moved by 0.03 eV on average and 0.16 at most with the holes twice as far apart, at the same coverage (21 holes, in PBEsol); by 0.03 eV on average and 0.10 at most with a thicker slab (9 holes, in PBEsol); by 0.01 eV on average and 0.08 at most with a finer k-mesh (15 holes, in PBEsol); by 0.03 eV on average and 0.13 at most with a cutoff of 600 eV and exact projectors (9 holes, in r²SCAN). No shift of a surface species from a free molecule was checked against measurements, and such a one also has the error of the face's vacuum level. The lines are for this coverage, and include the field of the species in the other cells. In three PBEsol tests outside metals, a quarter of the coverage moved a line by 0.14 to 0.37 eV, or 14 to 27% of the species' change to the vacuum level. A line also depends on its structure: bonds 0.02 Å shorter moved one molecule's Hf 4f by 0.22 eV.", "substrate": {"about": "Its own lines are of a hole on one atom near the clean slab's middle, which is only 6 Å under its outermost atoms, moved by their initial-state shifts to the mean of that element's atoms there.", "binding_energy_eV": {"Si 2p3/2": {"r²SCAN": 103.57, "HSE06": 103.68, "PBEsol": 103.71}}, "standard_deviation_of_those_atoms'_levels_in_r²SCAN_eV": {"Si": 0.15}, "electronic_permittivity_in_the_slab's_middle_in_r²SCAN": 11.2, "change_of_the_vacuum_level_from_the_clean_face's_in_r²SCAN_eV": -0.73}, "lines": [{"line": "O 1s", "atom": "O1", "which_is": "O in acetone (which has no bond to the surface), bonded to C", "atoms_like_it_with_itself": 1, "bond_lengths_ang": {"C": [1.23]}, "hydrogen_bonds": ["accepted from O, 1.79 Å from the H", "accepted from O, 1.78 Å from the H"], "height_over_the_clean_face's_outermost_heavy_atom_ang": 1.3, "doubt": "Its energy was slow to settle, probably as electrons drifted into a level that the hole pulls down. So every functional's value may include some or all of that transfer, and a measured line may be split, or lie higher. The hole draws much of an electron from the slab, although its species has no bond to the surface. That state may be weak in a spectrum, whose main line would then lie higher.", "binding_energy_eV": {"r²SCAN": 537.15, "HSE06": 537.33, "PBEsol": 537.18}, "shifts": [{"from": "free acetone's O bonded to C", "eV": {"r²SCAN": -0.63, "HSE06": -0.46, "PBEsol": -0.71}, "initial-state_part_in_r²SCAN_eV": 1.77, "final-state_part_in_r²SCAN_eV": -2.4}], "in_r²SCAN": {"bader_charge_without_and_with_the_hole_e": [-1.19, -0.73], "species'_gain_of_bader_electrons_with_the_hole": 0.46, "correction_for_the_hole's_images_already_included_eV": 2.78}}, {"line": "C 1s", "atom": "C2", "which_is": "C in acetone (which has no bond to the surface), bonded to O and 2 C", "atoms_like_it_with_itself": 1, "bond_lengths_ang": {"O": [1.23], "C": [1.49, 1.49]}, "height_over_the_clean_face's_outermost_heavy_atom_ang": 2.0, "doubt": "Its energy was slow to settle, probably as electrons drifted into a level that the hole pulls down. So every functional's value may include some or all of that transfer, and a measured line may be split, or lie higher. The hole draws much of an electron from the slab, although its species has no bond to the surface. That state may be weak in a spectrum, whose main line would then lie higher.", "binding_energy_eV": {"r²SCAN": 291.78, "HSE06": 292.29, "PBEsol": 291.71}, "shifts": [{"from": "free acetone's C bonded to O and 2 C", "eV": {"r²SCAN": -1.92, "HSE06": -1.55, "PBEsol": -1.98}, "initial-state_part_in_r²SCAN_eV": 1.54, "final-state_part_in_r²SCAN_eV": -3.46}], "in_r²SCAN": {"bader_charge_without_and_with_the_hole_e": [0.96, -0.16], "species'_gain_of_bader_electrons_with_the_hole": 0.71, "correction_for_the_hole's_images_already_included_eV": 2.55}}, {"line": "C 1s", "atom": "C3", "which_is": "C in acetone (which has no bond to the surface), bonded to 3 H and C", "atoms_like_it_with_itself": 2, "bond_lengths_ang": {"H": [1.09, 1.09, 1.09], "C": [1.49]}, "height_over_the_clean_face's_outermost_heavy_atom_ang": 2.4, "binding_energy_eV": {"r²SCAN": 290.84, "HSE06": 290.88, "PBEsol": 290.8}, "shifts": [{"from": "free acetone's C bonded to 3 H and C", "eV": {"r²SCAN": -0.29, "HSE06": -0.29, "PBEsol": -0.34}, "initial-state_part_in_r²SCAN_eV": 0.95, "final-state_part_in_r²SCAN_eV": -1.24}], "in_r²SCAN": {"bader_charge_without_and_with_the_hole_e": [-0.03, -1.15], "species'_gain_of_bader_electrons_with_the_hole": 0.08, "correction_for_the_hole's_images_already_included_eV": 3.29}}], "agreement_of_the_functionals": {"shifts_whose_sign_they_agree_on": 3, "shifts_whose_sign_they_disagree_on": 0, "their_mean_span": "0.24 eV, or 26% of the shifts' mean size"}, "clean_face's_top_atoms'_binding_energies_in_r²SCAN_eV": ["O bonded to H and Si, 0.0 Å deep: 536.60"], "structure": {"about": "In Å, with z along the outward normal. The atoms with lines are numbered, and the rest of the species and the slab's nearest atoms follow.", "cell_ang": [[10.872, 0.0, 0.0], [0.0, 10.872, 0.0], [0.0, 0.0, 24.0]], "atoms": ["O1 0.00 0.00 0.00", "C2 -0.71 0.75 0.67", "C3 -0.21 2.08 1.12", "C -2.09 0.35 1.06", "H -2.10 0.14 2.14", "H -2.79 1.17 0.90", "H -2.42 -0.54 0.52", "H -0.84 2.86 0.68", "H 0.82 2.24 0.84", "H -0.33 2.17 2.21", "H 1.49 0.60 -0.77", "H -0.63 -1.48 -0.78", "H -0.94 3.68 -1.45", "H -3.69 0.93 -1.44", "O -1.03 -2.19 -1.31", "O 2.19 1.01 -1.31", "H 3.79 2.74 -1.01"]}, "run_times": ["the ground state of a slab in VASP, in PBEsol and then r²SCAN, with its answer to a field (94 atoms): 605 s on 16 vCPUs (AMD EPYC).", "the ground state of a slab in VASP, in PBEsol and then r²SCAN and then HSE06 (94 atoms): 496 s on 16 vCPUs (AMD EPYC).", "a core hole of a slab in VASP, in PBEsol and then r²SCAN, 3 runs (94 atoms): 227 to 468 s each on 16 vCPUs (AMD EPYC, Intel Xeon).", "a core hole of a slab in VASP, in PBEsol and then r²SCAN and then HSE06, 3 runs (94 atoms): 274 to 867 s each on 16 vCPUs (AMD EPYC).", "a core hole of a slab in VASP, in r²SCAN (94 atoms): 638 s on 16 vCPUs (Intel Xeon).", "a core hole of a slab in VASP, in r²SCAN and then HSE06 (94 atoms): 672 s on 16 vCPUs (Intel Xeon)."]}